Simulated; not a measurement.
{"formula": "InSb", "space_group": "F-43m", "property": "sound speeds, the Debye temperature, and rough estimates of the thermal conductivity", "method": {"name": "Christoffel's equation for sound, starting from the crystal as relaxed in PBE+D3", "program": "dft", "run_in": "PBE+D3", "by_quantity": ["Debye temperature, longitudinal speed of sound, transverse speed of sound: PBE+D3, from the elastic constants"], "in_general": "The elastic constants, from strained cells in the ground state's own method, give the speeds and the Debye temperature. Cahill's model gives the conductivity of a glass, and Slack's formula a rough one for the crystal, with no scattering calculated and the anharmonicity guessed from Poisson's ratio. In our test on 51 measured crystals, with r²SCAN's elastic constants, Slack's was typically off by a factor of 2.6, either way. The ground state's own program gives the stresses. Our own scripts fit the elastic constants to them, and apply the published formulas."}, "values": {"longitudinal_sound_speed_of_a_polycrystal_in_km/s": 3.48, "shear_sound_speed_of_a_polycrystal_in_km/s": 1.88, "Debye_mean_of_the_sound_speeds_in_km/s": 2.08, "highest_sound_speed_in_any_direction_in_km/s": 3.7, "lowest_sound_speed_in_any_direction_in_km/s": 1.52, "acoustic_impedance_of_a_polycrystal_in_MRayl": 19.5, "Debye_temperature_from_the_elastic_constants_in_K": 190, "least_lattice_thermal_conductivity_at_300_K_by_Cahill's_model_in_W/(m_K)": 0.37, "lattice_thermal_conductivity_at_300_K_by_Slack's_formula_in_W/(m_K)": null}, "structure": {"cell": {"a": 6.544}, "sites": [["In", "4a", 0, 0, 0], ["Sb", "4c", 0.25, 0.25, 0.25]], "relaxed_in": "PBE+D3", "starting_structure": "a measured one from the Crystallography Open Database"}, "notes_on_the_results": {"notes": ["Sound, from the elastic constants by the DFT code's PBE+D3: in a polycrystal 3.48 km/s lengthwise and 1.88 in shear, from a bulk modulus of 41.5 GPa, a shear modulus of 19.9 GPa and a density of 5.61 g/cm³. Its acoustic impedance is 19.5 MRayl.", "The three waves' speeds in km/s are 3.24, 2.18 and 2.18 along a. Over all directions they range from 1.52 to 3.70.", "Debye temperature: 190 K, from a mean speed of 2.08 km/s, which is over the single crystal's directions and weights the slowest waves most.", "Cahill's model gives 0.37 W/(m K) at 300 K for the conductivity that its lattice would have as a glass, which is roughly the least that it could have.", "In PBE+D3 it is a metal, whose electrons carry and scatter heat, so Slack's estimate is left out."]}, "run_times": {"this_calculation": ["PBE+D3 relaxation in a fixed cell for the elastic constants, 2 runs (2 atoms, 18×18×18 k-mesh, 3 steps): 18 to 57 s each on 16 vCPUs (Intel Xeon)."]}}